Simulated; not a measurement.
{"formula": "Hf2MoAl", "space_group": "Fm-3m", "property": "Bader charges", "method": {"name": "r²SCAN, with Bader's analysis of the density", "program": "our DFT code", "known_error": "In our tests on over 100 crystals, our DFT code's and VASP's mean charges of an element differed by 0.01 e in the median, and by about 0.3 e at most, in perchlorates, where our DFT code's match a calculation with all the electrons."}, "notes": ["A Bader charge is not an oxidation state: in a salt it's usually smaller, and in an alloy it also counts how the atoms share the space.", "Our own script averages the atoms' charges, and gives any maximum of the density on a bond between two like atoms of a non-metal or metalloid to those atoms.", "Electrons between the atoms, as in an electride, count as an atom's unless the density has a maximum there.", "The values leave out spin–orbit coupling."], "structure": {"cell": {"a": 6.665}, "sites": [["Hf", "8c", 0.25, 0.25, 0.25], ["Mo", "4a", 0, 0, 0], ["Al", "4b", 0.5, 0.5, 0.5]], "relaxed_in": "r²SCAN", "starting_structure": "a calculated one from the Alexandria database"}, "values": {"mean_charges_e": {"Hf": 1.09, "Mo": -1.52, "Al": -0.65}, "mean_basin_volumes_Å3": {"Hf": 15.7, "Mo": 24.2, "Al": 18.5}}, "ground_state": {"method": "r²SCAN", "program": "our DFT code", "energy_above_hull_meV_per_atom": 45, "magnetic_order": "none"}, "notes_on_the_results": {"notes": ["The remaining notes are on the crystal's structure and ground state.", "The crystal lies 45 meV per atom above another structure of this formula, one from OQMD in space group P4/mmm."]}, "run_times": {"this_property": ["Our DFT code, r²SCAN single point with Bader charges (4 atoms, 14×14×14 k-mesh): 16 s on 4 vCPUs (Intel Xeon)."]}}